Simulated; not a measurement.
{"formula": "V11FeB8", "space_group": "P2/m", "property": "electric field gradients and quadrupole couplings", "method": {"name": "r²SCAN", "program": "dft", "known_error": "In our tests on 74 crystals, none a known magnet or with a U, 83 quadrupole couplings lay typically 10% from the measured ones, but small ones can be far off, and in four salts with nearly degenerate d orbitals Fe's Mössbauer splittings were mostly 1.6 to 3 times too large."}, "notes": ["The gradients are for atoms at rest. Vzz is the tensor's principal value of largest size. A coupling is the size of eQVzz/h, for the isotope's tabulated quadrupole moment Q (Stone, IAEA, INDC(NDS)-0833, 2021). A site's number counts its element's sites in the structure's order.", "The gradients are those of the magnetic state, whose order, uneven filling of the orbitals or slight distortion can give a site a gradient or an asymmetry that the structure's symmetry forbids. Where it makes a site's atoms differ, the largest is given. An NQR line leaves out the hyperfine field of that order, which would split it.", "The remaining notes are on the crystal's structure and ground state.", "r²SCAN puts the magnetic metals Cr, Fe and Co too low in energy beside many of their compounds, so one that has been made can seem unstable, most of all where that element is among its competing phases.", "r²SCAN can give a metal moments that are too large, or that the real one lacks, and can choose the wrong order."], "caution": "Some of these results are doubtful; see the notes after them.", "structure": {"cell": {"a": 5.679, "b": 3.006, "c": 11.341, "beta": 90.02}, "sites": [["V", "1a", 0, 0, 0], ["V", "2m", 0.4996, 0, 0.749], ["V", "2n", 0.1779, 0.5, 0.3407], ["V", "2n", 0.1781, 0.5, 0.8382], ["V", "2n", 0.3217, 0.5, 0.0897], ["V", "2n", 0.3209, 0.5, 0.5879], ["Fe", "1c", 0, 0, 0.5], ["B", "2m", 0.1107, 0, 0.6927], ["B", "2m", 0.1114, 0, 0.1961], ["B", "2m", 0.3899, 0, 0.4445], ["B", "2m", 0.3888, 0, 0.9443]], "relaxed_in": "r²SCAN", "starting_structure": "a calculated one from the Materials Project"}, "values": {"sites": {"V1": {"Vzz_1e21_V_per_m2": -0.67, "asymmetry": 0.86, "isotope": "51V", "quadrupole_coupling_size_MHz": 0.845, "highest_NQR_line_MHz": 0.167}, "V2": {"Vzz_1e21_V_per_m2": 1.3, "asymmetry": 0.13, "isotope": "51V", "quadrupole_coupling_size_MHz": 1.63, "highest_NQR_line_MHz": 0.35}, "V3": {"Vzz_1e21_V_per_m2": -0.81, "asymmetry": 0.58, "isotope": "51V", "quadrupole_coupling_size_MHz": 1.02, "highest_NQR_line_MHz": 0.211}, "V4": {"Vzz_1e21_V_per_m2": -0.9, "asymmetry": 0.25, "isotope": "51V", "quadrupole_coupling_size_MHz": 1.13, "highest_NQR_line_MHz": 0.241}, "V5": {"Vzz_1e21_V_per_m2": -1.11, "asymmetry": 0.07, "isotope": "51V", "quadrupole_coupling_size_MHz": 1.39, "highest_NQR_line_MHz": 0.298}, "V6": {"Vzz_1e21_V_per_m2": -0.9, "asymmetry": 0.57, "isotope": "51V", "quadrupole_coupling_size_MHz": 1.13, "highest_NQR_line_MHz": 0.234}, "Fe": {"Vzz_1e21_V_per_m2": 0.96, "asymmetry": 0.27}, "B1": {"Vzz_1e21_V_per_m2": -0.19, "asymmetry": 0.18, "Vzz_axis": "along a", "isotope": "11B", "quadrupole_coupling_size_MHz": 0.186, "highest_NQR_line_MHz": 0.093}, "B2": {"Vzz_1e21_V_per_m2": 0.27, "asymmetry": 0.62, "Vzz_axis": "along b", "isotope": "11B", "quadrupole_coupling_size_MHz": 0.265, "highest_NQR_line_MHz": 0.141}, "B3": {"Vzz_1e21_V_per_m2": -0.23, "asymmetry": 0.07, "Vzz_axis": "along c", "isotope": "11B", "quadrupole_coupling_size_MHz": 0.222, "highest_NQR_line_MHz": 0.111}, "B4": {"Vzz_1e21_V_per_m2": 0.25, "asymmetry": 0.46, "Vzz_axis": "along b", "isotope": "11B", "quadrupole_coupling_size_MHz": 0.246, "highest_NQR_line_MHz": 0.127}}}, "ground_state": {"method": "r²SCAN", "program": "dft", "energy_above_hull_meV_per_atom": 18, "magnetic_order": "ferromagnetic", "kind_of_order_is_decided_in_this_method": false}, "notes_on_the_results": {"notes": ["By Löwdin's projections, B2's p orbital along the axis of Vzz holds 0.92 electrons, and the two across it 0.95 each on average; B3's p orbital along the axis of Vzz holds 0.95 electrons, and the two across it 0.94 each on average; B4's p orbital along the axis of Vzz holds 0.92 electrons, and the two across it 0.95 each on average. These counts move charge from anions to cations, so they compare only between sites with like neighbours, and to about 0.03 electron. In our tests an imbalance of under 0.2 electron followed the gradient poorly.", "At V1, V2, V3, V4, V5, V6 and Fe, a coarser mesh of k-points may change the gradient by up to a quarter, or by 0.04 × 10²¹ V/m² where it is small.", "Where the asymmetry is near 1, Vzz's sign and axis say little.", "The remaining notes are on the crystal's structure and ground state.", "The magnetic order is undecided, since the lowest states are too close to rank with confidence.", "A non-collinear magnetic order, of which none was calculated, is likely to be lower."]}, "run_times": {"this_property": ["r²SCAN single point with electric field gradients, 2 runs (20 atoms, spin-polarised): 61 s (432 k-points) and 2.0 min (936 k-points) on 16 vCPUs (AMD EPYC).", "r²SCAN single point (20 atoms, 512 k-points, spin-polarised): 84 s on 16 vCPUs (AMD EPYC).", "Together these used 70 vCPU-minutes."]}}